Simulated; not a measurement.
{"formula": "TiMnCu4In2", "space_group": "P4/mmm", "property": "electric field gradients and quadrupole couplings", "method": {"name": "r²SCAN", "program": "dft", "known_error": "In our tests on 74 crystals, none a known magnet or with a U, 83 quadrupole couplings lay typically 10% from the measured ones, but small ones can be far off, and in four salts with nearly degenerate d orbitals Fe's Mössbauer splittings were mostly 1.6 to 3 times too large."}, "notes": ["The gradients are for atoms at rest. Vzz is the tensor's principal value of largest size. A coupling is the size of eQVzz/h, for the isotope's tabulated quadrupole moment Q (Stone, IAEA, INDC(NDS)-0833, 2021). A site's number counts its element's sites in the structure's order.", "Spin–orbit coupling is left out, which can move the gradients at and beside In. In our tests it moved some heavy elements' by next to nothing, and Bi's in Bi₂Se₃ by over half.", "The gradients are those of the magnetic state, whose order, uneven filling of the orbitals or slight distortion can give a site a gradient or an asymmetry that the structure's symmetry forbids. Where it makes a site's atoms differ, the largest is given. An NQR line leaves out the hyperfine field of that order, which would split it.", "The remaining notes are on the crystal's structure and ground state.", "r²SCAN can give a metal moments that are too large, or that the real one lacks, and can choose the wrong order."], "caution": "Some of these results are doubtful; see the notes after them.", "structure": {"cell": {"a": 4.391, "c": 6.156}, "sites": [["Ti", "1a", 0, 0, 0], ["Mn", "1d", 0.5, 0.5, 0.5], ["Cu", "4i", 0, 0.5, 0.2493], ["In", "1b", 0, 0, 0.5], ["In", "1c", 0.5, 0.5, 0]], "relaxed_in": "r²SCAN", "starting_structure": "a calculated one from the Open Quantum Materials Database"}, "values": {"sites": {"Ti": {"Vzz_1e21_V_per_m2": -1.19, "asymmetry": 0.0, "isotope": "49Ti", "quadrupole_coupling_size_MHz": 7.09, "highest_NQR_line_MHz": 1.52}, "Mn": {"Vzz_1e21_V_per_m2": 0.35, "asymmetry": 0.0, "isotope": "55Mn", "quadrupole_coupling_size_MHz": 2.81, "highest_NQR_line_MHz": 0.844}, "Cu": {"Vzz_1e21_V_per_m2": 0.18, "asymmetry": 0.79, "Vzz_axis": "along c", "isotope": "63Cu", "quadrupole_coupling_size_MHz": 0.979, "highest_NQR_line_MHz": 0.538}, "In1": {"Vzz_1e21_V_per_m2": -7.64, "asymmetry": 0.0, "isotope": "115In", "quadrupole_coupling_size_MHz": 143, "highest_NQR_line_MHz": 23.8}, "In2": {"Vzz_1e21_V_per_m2": 5.51, "asymmetry": 0.0, "isotope": "115In", "quadrupole_coupling_size_MHz": 103, "highest_NQR_line_MHz": 17.1}}}, "ground_state": {"method": "r²SCAN", "program": "dft", "energy_above_hull_meV_per_atom": 26, "magnetic_order": "ferromagnetic"}, "notes_on_the_results": {"notes": ["At Cu, a coarser mesh of k-points changes the gradient by 16%.", "By Löwdin's projections, Cu's d orbitals hold 9.74 electrons, and dxy + dx²−y² − (dxz + dyz)/2 − dz² is 0.00, with z along the axis of Vzz. These counts move charge from anions to cations, so they compare only between sites with like neighbours, and to about 0.03 electron. A positive imbalance makes Vzz more positive, but uneven p orbitals, which aren't counted, often outweigh it.", "At Ti, Mn, In1 and In2, a coarser mesh of k-points may change the gradient by up to a quarter, or by 0.04 × 10²¹ V/m² where it is small."]}, "run_times": {"this_property": ["r²SCAN single point with electric field gradients, 2 runs (8 atoms, spin-polarised): 34 s (1,600 k-points) and 73 s (3,380 k-points) on 16 vCPUs (AMD EPYC).", "r²SCAN single point (8 atoms, 784 k-points, spin-polarised): 93 s on 4 vCPUs (Intel Xeon).", "Together these used 35 vCPU-minutes."]}}